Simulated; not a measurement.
{"formula": "K2CuCl3F", "space_group": "Amm2", "property": "band gap", "method": {"name": "HSE06, without phonons or spin–orbit coupling", "program": "dft", "known_error": "In our tests on 44 magnetic insulators of 3d metals, HSE06 missed the measured gap, mostly an edge of absorption, by 0.7 eV on average, and was usually too wide."}, "notes": ["Whether the gap is direct is judged in the zone of the magnetic cell, which is twice as large as the crystal's primitive cell and folds its bands.", "Excitations within a partly filled d shell can absorb light far below this gap.", "The remaining notes are on the crystal's structure and ground state.", "r²SCAN+rVV10 can choose the wrong magnetic order, or give one to a crystal that really has none."], "values": {"band_gap_eV": 3.14, "gap_type": "indirect", "least_direct_gap_eV": 3.28, "sizes_of_the_largest_moments_within_atomic_spheres_μB": {"Cu": 0.66}}, "structure": {"cell": {"a": 3.803, "b": 8.826, "c": 10.217}, "sites": [["K", "4d", 0, 0.2169, 0], ["Cu", "2b", 0.5, 0, 0.2523], ["Cl", "2b", 0.5, 0, 0.4704], ["Cl", "4e", 0.5, 0.2556, 0.2476], ["F", "2b", 0.5, 0, 0.0644]], "relaxed_in": "r²SCAN+rVV10", "starting_structure": "a calculated one, made by putting other elements into a structure from the Materials Project or the Crystallography Open Database and relaxing it with the learned potential PET-OMat"}, "ground_state": {"method": "r²SCAN+rVV10", "program": "dft", "energy_above_hull_meV_per_atom": 52, "band_gap_eV": 1.37, "magnetic_order": "antiferromagnetic"}, "run_times": {"this_property": ["HSE06 single point with band energies (14 atoms, 3×3×3 k-mesh, bands at 7 k-points, spin-polarised): 57 s on 16 vCPUs (Intel Xeon)."]}}